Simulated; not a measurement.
{"property": "XPS core-level shifts at a defect", "host": "diamond", "formula": "C", "space_group": "Fd-3m", "defect": "Be on a site of C next to Be on a site of C", "symbol": "Be_C–Be_C(-2)", "charge": -2, "series": ["Core-level shifts of Be in diamond", "Core-level shifts of the host's atoms around a guest on a site of C next to Be on a site of C in diamond"], "method": "Every value is calculated by DFT, and not measured, in the plane-wave PAW program VASP 6.6.1. The cell has 216 sites, on a lattice from r²SCAN in our DFT code, with one mean-value k-point, a cutoff of 410 eV and the PAW files Be_GW and C. The start is the lowest state of this charge in an earlier search of many sites, shapes and spins, in r²SCAN and HSE06. Its relaxation is in the meta-GGA r²SCAN, as a closed shell. That state's bonds, charges and core levels are used to choose at most three atoms, within 5.5 Å of the defect. On that structure, r²SCAN, the screened hybrid HSE06 and the GGA PBEsol give each one's binding energy as the difference of two total energies (ΔSCF), without and with a whole core hole. Its electron leaves the cell, the valence electrons relax, and the atoms and the other core electrons are held. The hole has no spin, and there is no spin–orbit coupling. Such an energy holds a constant of the PAW file, so only its shift is given, from a reference in the same supercell. Our own code aligns each cell with the perfect one by its far atoms' core levels, and takes out the potential of a charged defect's images, as Kumagai and Oba's point charges (Phys. Rev. B 89, 195205) in the crystal's calculated static permittivity. The warm-ups start from neutral atoms' density, which in a charged cell draws a harmless warning from VASP's mixer (BRMIX).", "definitions": "A positive shift is to a higher binding energy. It's that between two peaks of one sample, with one Fermi level, in the limit of few defects. A defect that moves the Fermi level also moves all the peaks together, which isn't counted. A charged defect's own potential is counted, with no screening by free carriers or by a nearby defect of the other sign. The initial-state part is from the Kohn–Sham core level in the ground state, and the screening part is the rest, which is negative where the electrons screen the hole better than at the reference. The final state is the one that an SCF with a closed shell reached, and there are no satellites, widths or intensities. Few atoms lie beside a dilute defect, so a shift doesn't show that its peak could be seen. A small v is a vacancy.", "lab_check": "This method missed its lab check, whose mark was a mean miss of 25%. On 36 shifts of a host's atom with one or two known bonds changed, r²SCAN's mean miss was 0.63 eV, or 56% of the measured shifts' mean size (59% in HSE06 and 52% in PBEsol). Of the 34 that were measured at 0.3 eV or more, it gave 33 the right sign and 1 almost no shift, but it gave the smaller shift of Si–H in silicon the wrong sign. All are lines of O, C, Si, Ge or As, so no metal's line was checked, and none was measured at a lone defect in a bulk crystal. They are of the same bond at a surface, at an interface or in a film, where its strain, screening and charge differ. Our shift was too large in 13 of the 14 where our defect was charged (mostly O–H), and too small in 15 of the 22 where it was neutral. On 6 shifts between two forms of a guest, mostly in heavily doped or implanted samples, r²SCAN's mean miss was 2.55 eV (89%), with every sign right. Most of that miss is from two shifts in SiO₂ between forms of opposite charge, which it made about 2.5 times too large.", "known_error": "In our tests in r²SCAN, a cell about twice as large moved 35 shifts at 16 charged defects by a mean 0.02 eV (1.5% of their mean size) and at most 0.08, and 12 shifts at 6 neutral ones by a mean 0.04 eV (6%) and at most 0.15, at a deep defect in silicon. A cutoff of 600 eV with harder PAW files for the light elements moved 20 shifts by a mean 0.01 eV (0.7%). Like atoms' core levels in the perfect cells differ by up to 0.04 eV, and mostly by under 0.01, so a shift of under 0.1 eV means little. Searching 61 defects again, with three times the random moves, found a lower state at 7 of their 183 stable charges (4%).", "notes": ["With one k-point, atoms that should be alike beside a deep defect in silicon can differ in their places and shifts, and the most shifted of them is the one given. This host has shown the same error.", "For Be 1s, r²SCAN's initial-state shifts are rough, and so are its screening parts. The whole shifts aren't affected."], "lines": [{"line": "Be 1s", "atom": "Be1", "which": "the defect's own Be", "neighbours_in_r²SCAN": "3 C at 1.60 Å and 1 Be at 2.00 Å", "against": "the line of Be_C(-2) in the same crystal", "shift_eV": {"r²SCAN": 2.14, "HSE06": 2.28, "PBEsol": 2.06}, "agreement_between_methods": "The three methods agree on the sign. They span 0.22 eV, or 10% of their mean size.", "parts_in_r²SCAN_eV": {"initial_state": 2.14, "screening": 0.0}, "alignment_and_images_included_in_r²SCAN_eV": 0.01, "reference_sites_in_r²SCAN": [{"neighbours": "4 C at 1.64 to 1.65 Å"}]}, {"line": "C 1s", "atom": "C8", "which": "the C whose bonds the defect changes most, or one of several such, which is on or near a site of its own, 1.6 Å from the nearest part of the defect", "neighbours_in_r²SCAN": "3 C at 1.51 to 1.53 Å and 1 Be at 1.60 Å", "against": "the line of C in the perfect crystal", "shift_eV": {"r²SCAN": -3.69, "HSE06": -3.75, "PBEsol": -3.61}, "agreement_between_methods": "The three methods agree on the sign. They span 0.14 eV, or 4% of their mean size.", "parts_in_r²SCAN_eV": {"initial_state": -3.76, "screening": 0.07}, "alignment_and_images_included_in_r²SCAN_eV": -1.26, "reference_sites_in_r²SCAN": [{"neighbours": "4 C at 1.54 Å"}]}], "structure_in_r²SCAN": {"shape": "One Be lies on a 4-fold site of C, with 3 C at 1.60 Å and 1 Be at 2.00 Å. One Be lies on a 4-fold site of C, with 3 C at 1.60 Å and 1 Be at 2.00 Å. Those two atoms are 2.00 Å apart.", "largest_force_eV_per_Å": 0.03, "triplet_above_the_closed_shell_at_this_structure_and_k_point_eV": 3.48, "nearest_and_most_shifted_atoms": {"columns": "atom, x, y and z (Å from the defect's middle), and initial-state shift (eV; Be 1s and C 1s) from its own site in the perfect crystal, or for one of the defect's own atoms from its reference", "rows": ["Be1 -0.576 -0.576 -0.576 +2.14", "Be2 0.576 0.576 0.576 +2.14", "C3 1.380 1.381 -0.550 -3.75", "C4 1.380 -0.550 1.381 -3.75", "C5 -1.382 -1.383 0.547 -3.75", "C6 -1.382 0.547 -1.383 -3.75", "C7 -0.548 1.382 1.382 -3.76", "C8 0.546 -1.384 -1.384 -3.76", "C9 2.226 0.416 2.226 -1.35", "C10 2.226 2.226 0.416 -1.35", "C11 0.415 2.227 2.227 -1.36", "C12 -2.228 -0.418 -2.229 -1.35", "C13 -2.228 -2.229 -0.418 -1.35", "C14 -0.418 -2.229 -2.229 -1.37", "C15 1.363 -2.246 -0.458 -1.77", "C16 1.363 -0.458 -2.246 -1.77", "C17 -0.458 -2.247 1.365 -1.77"]}, "references": {"Be_C(-2)": "One Be lies on a 4-fold site of C, with 4 C at 1.64 to 1.65 Å."}, "primitive_cell_Å": ["0.0000 1.7799 -1.7799", "-1.7799 -1.7799 0.0000", "0.0000 1.7799 1.7799"], "supercell_matrix": [[-3, 0, 3], [-3, 0, -3], [-3, -6, -3]], "nearest_image_Å": 10.7}, "run_times": ["r²SCAN relaxation in VASP, with core levels and a triplet's single point, 2 runs (216 atoms): 272 to 461 s each on 16 vCPUs (AMD EPYC).", "r²SCAN relaxation of the perfect cell in VASP, with core levels and Bader charges (216 atoms): 156 s on 16 vCPUs (AMD EPYC).", "r²SCAN single point in VASP, and its Bader charges in critic2 (216 atoms): 141 s on 16 vCPUs (AMD EPYC).", "r²SCAN single points without a core hole and with each, in VASP, from a semilocal warm-up, 3 runs (216 atoms): 164 to 303 s each on 16 vCPUs (AMD EPYC, Intel Xeon).", "HSE06 single point without a core hole, in VASP, from a semilocal warm-up, 3 runs (216 atoms): 376 to 483 s each on 16 vCPUs (AMD EPYC, Intel Xeon).", "HSE06 single point with a core hole, in VASP, from a semilocal warm-up, 4 runs (216 atoms): 262 to 361 s each on 16 vCPUs (AMD EPYC).", "PBEsol single points without a core hole and with each, in VASP, from a semilocal warm-up, 3 runs (216 atoms): 107 to 179 s each on 16 vCPUs (AMD EPYC, Intel Xeon).", "PBEsol single point without a core hole, in VASP, from a semilocal warm-up (216 atoms): 80 s on 16 vCPUs (AMD EPYC)."]}